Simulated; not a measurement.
{"conductor": "TiSi2 (C54)", "space_group": "Fddd", "boundary": "(110) twin boundary", "disorientation_deg": 60, "series": ["The resistance of grain boundaries in TiSi2 (C54): twins by 180° about the boundary's normal", "The resistance of the (110) twin boundary in C54 conductors"], "method": "Landauer transmission at zero bias between two semi-infinite perfect crystals, from plane-wave PAW DFT in our DFT code, in r²SCAN, PBEsol and LAK (the meta-GGA of Lebeda, Aschebrock and Kümmel), all on one structure. The junction's potential comes from a slab of 284 atoms, with about 15 Å or more of each crystal, k-points that span 38 Å or more, a Gaussian smearing of 0.1 eV and no search for lower electronic states. The program then solved that slab again with Fermi–Dirac occupations at 300 K, on k-points that it chose for an error of 1% in the resistance (52 inequivalent ones in r²SCAN, where the table of runs counts the first run's). Each crystal's potential comes from a bulk run of its own. The plane waves fade out smoothly around 360 eV in r²SCAN, 330 eV in PBEsol and 570 eV in LAK. The conductance per area, G, is averaged over the electrons' energies at 300 K, with the atoms at rest, and is summed over 407 inequivalent k-points in r²SCAN, which the program refined. With G₁ and G₂ the perfect crystals' ballistic conductances, the specific resistance is 1/G − (1/G₁ + 1/G₂)/2, a formula that takes the arriving electrons' directions to be randomised. 1 fΩ m² is 10⁻¹⁵ Ω m².", "structure_found_by": "The clean boundary is flat, ordered and at 0 K. 1,080 trials on interatomic potentials, ranked by the learned potential PET-MAD, proposed its forms, at the crystal's own composition. r²SCAN relaxed the best in a periodic bicrystal, whose boundaries are about 13 Å apart, and this is the lowest that ended soundly, or the simplest that ties with it. It was then set between two perfect crystals at r²SCAN's lattice, which were held at the offset of that bicrystal's grains, and r²SCAN relaxed the 19 Å between them again, in a slab with about 7 Å or more of each.", "tests": "On 15 ordered grain boundaries in 11 conductors, 25 Å of each crystal in the slab changed the resistance by at most 0.5%. Relaxing a region about 10 Å thicker around each of those boundaries changed its resistance by at most 2%. As a second code, SIESTA with TBtrans repeated 200 of our smaller ordered boundaries in PBEsol, on the same structures and by the same formula. Of those, 95 had a guest, and 183 were drawn at random. It gave no result on 2 more. Our DFT code's whole resistance differed from SIESTA's by a median 1.3%, and by at most 20%.", "lab_check": "We found no usable measurement of the resistance of a boundary or fault in such a compound. On elemental metals' clean boundaries this method missed its lab check, as in earlier studies, since real polycrystals resisted up to several times as much.", "doubts": ["Some of these results are doubtful; see the notes after them."], "results": {"r²SCAN": {"specific_resistance_fOhm_m2": 1.83, "conductance_per_fOhm_m2": 0.2982, "perfect_crystal's_ballistic_conductance_per_fOhm_m2": 0.656, "percent_of_channels_reflected": 54.5, "program's_estimate_of_the_k_sum's_error_in_the_conductance_percent": 0.7}, "PBEsol": {"specific_resistance_fOhm_m2": 1.8, "conductance_per_fOhm_m2": 0.3008, "perfect_crystal's_ballistic_conductance_per_fOhm_m2": 0.655, "percent_of_channels_reflected": 54.0, "program's_estimate_of_the_k_sum's_error_in_the_conductance_percent": 0.7}, "LAK": {"specific_resistance_fOhm_m2": 1.78, "conductance_per_fOhm_m2": 0.3028, "perfect_crystal's_ballistic_conductance_per_fOhm_m2": 0.659, "percent_of_channels_reflected": 54.1, "program's_estimate_of_the_k_sum's_error_in_the_conductance_percent": 0.7}}, "range_across_methods_as_percent_of_their_mean": 2.4, "resistivity_that_one_such_boundary_across_a_line_every_10_nm_would_add_uOhm_cm": {"r²SCAN": 18.3, "PBEsol": 18.0, "LAK": 17.8}, "copper_calculated_likewise": {"boundary": "Σ5 (210)[001] symmetric tilt boundary", "specific_resistance_fOhm_m2": {"r²SCAN": 0.142, "PBEsol": 0.14, "LAK": 0.146}, "this_boundary's_over_that": {"r²SCAN": 13, "PBEsol": 13, "LAK": 12}}, "the_boundary": {"about": "In r²SCAN, for the clean boundary in the periodic bicrystal. A bond joins unlike atoms within 3.47 Å. An atom is disturbed if its neighbours lie, as a root mean square, over a tenth of the shortest bond from their places in either grain.", "lattice_constants_A": [4.779, 8.228, 8.521], "energy_J_m2": 0.934, "excess_volume_A3_per_A2": 0.28, "repeat's_area_A2": 81.1, "the_boundary's_plane_is": "a mirror", "disturbed_atoms_per_nm2": 39.5, "net_bonds_missing_per_nm2": 6.2, "shortest_distances_A": {"bicrystal": {"Si–Si": 2.33, "Si–Ti": 2.53, "Ti–Ti": 3.12}, "bulk": {"Si–Si": 2.52, "Si–Ti": 2.55, "Ti–Ti": 3.19}}}, "its_electrons": {"method": "r²SCAN", "percent_reflected_at_0.15_eV_below_the_Fermi_level_at_it_and_0.15_eV_above": [53, 55, 53], "least_and_most_Bader_charge_e": {"between_the_crystals": {"Si": [-0.84, -0.38], "Ti": [1.22, 1.29]}, "in_the_lower_crystal": {"Si": -0.63, "Ti": 1.25}}}, "structure": {"repeat_in_the_plane_A": [[8.5215, 0.0, 0.0], [0.0, 9.5151, 0.0]], "lower_crystal": {"fills_the_heights_below_A": 3.24, "vectors_A": [[0.0, -4.7576, 0.0], [8.5215, 0.0, 0.0], [-4.2607, 1.2001, 2.0662]], "atoms_A": [["Ti", 3.196, 2.389, 8.405], ["Ti", 1.065, 3.568, 6.339], ["Si", -1.065, 5.903, 3.601], ["Si", -1.065, 3.591, 4.944], ["Si", 1.065, 5.969, 4.944], ["Si", 1.065, 1.167, 7.734]]}, "atoms_between_A": [["Si", 1.064, 8.287, 3.597], ["Si", 1.066, 3.528, 3.593], ["Si", 7.455, 5.91, 3.593], ["Si", 7.457, 1.148, 3.595], ["Ti", 3.199, -0.018, 4.28], ["Ti", 3.198, 4.745, 4.278], ["Ti", 5.324, 2.364, 4.276], ["Ti", 5.323, 7.123, 4.282], ["Si", 7.456, 3.597, 4.925], ["Si", 1.065, 5.978, 4.928], ["Si", 7.457, 8.356, 4.936], ["Si", 1.067, 1.211, 4.929], ["Si", 5.324, 9.473, 5.679], ["Si", 5.331, 4.715, 5.672], ["Si", 3.189, 7.096, 5.681], ["Si", 3.193, 2.333, 5.672], ["Ti", 7.454, 1.199, 6.317], ["Ti", 1.068, 3.576, 6.318], ["Ti", 7.454, 5.961, 6.325], ["Ti", 1.061, 8.332, 6.35], ["Si", 5.311, 2.395, 7.009], ["Si", 3.214, 4.777, 7.01], ["Si", 3.204, 0.009, 7.024], ["Si", 5.316, 7.164, 7.029], ["Si", 7.443, 3.554, 7.688], ["Si", 1.085, 1.165, 7.697], ["Si", 1.084, 5.934, 7.7], ["Si", 7.45, 8.324, 7.732], ["Ti", 3.207, 2.367, 8.435], ["Ti", 5.322, 4.748, 8.439], ["Ti", 5.3, -0.01, 8.455], ["Ti", 3.2, 7.131, 8.462], ["Si", 1.065, 3.646, 8.963], ["Si", 7.464, 1.229, 8.98], ["Si", 7.454, 6.034, 8.986], ["Si", 1.065, 8.392, 9.117], ["Si", 5.331, 2.352, 9.815], ["Si", 3.203, 4.733, 9.84], ["Si", 5.347, 7.101, 9.866], ["Si", 3.174, 9.459, 9.909], ["Ti", 7.463, 3.634, 10.41], ["Ti", 1.07, 1.275, 10.409], ["Ti", 1.072, 5.976, 10.405], ["Ti", 7.489, 8.373, 10.524], ["Si", 3.246, 2.337, 11.228], ["Si", 5.276, 4.699, 11.258], ["Si", 3.191, 7.217, 11.264], ["Si", 5.292, 9.446, 11.284], ["Si", 7.27, 1.299, 11.479], ["Si", 1.223, 3.632, 11.508], ["Si", 7.318, 5.983, 11.509], ["Ti", 3.15, 4.828, 12.678], ["Ti", 5.35, 7.13, 12.678], ["Si", 0.503, 0.061, 12.678], ["Si", 1.057, 7.278, 12.678], ["Ti", 3.124, 0.035, 12.678], ["Ti", 5.333, 2.401, 12.678], ["Si", 7.318, 5.983, 13.847], ["Si", 1.223, 3.632, 13.848], ["Si", 7.27, 1.299, 13.876], ["Si", 5.292, 9.446, 14.072], ["Si", 3.191, 7.217, 14.092], ["Si", 5.276, 4.699, 14.097], ["Si", 3.246, 2.337, 14.127], ["Ti", 7.489, 8.373, 14.832], ["Ti", 1.072, 5.976, 14.95], ["Ti", 1.07, 1.275, 14.947], ["Ti", 7.463, 3.634, 14.946], ["Si", 3.174, 9.459, 15.446], ["Si", 5.347, 7.101, 15.49], ["Si", 3.203, 4.733, 15.516], ["Si", 5.331, 2.352, 15.54], ["Si", 1.065, 8.392, 16.238], ["Si", 7.454, 6.034, 16.369], ["Si", 7.464, 1.229, 16.376], ["Si", 1.065, 3.646, 16.393], ["Ti", 3.2, 7.131, 16.893], ["Ti", 5.3, -0.01, 16.901], ["Ti", 5.322, 4.748, 16.917], ["Ti", 3.207, 2.367, 16.921], ["Si", 7.45, 8.324, 17.624], ["Si", 1.084, 5.934, 17.656], ["Si", 1.085, 1.165, 17.658], ["Si", 7.443, 3.554, 17.668], ["Si", 5.316, 7.164, 18.327], ["Si", 3.204, 0.009, 18.331], ["Si", 3.214, 4.777, 18.346], ["Si", 5.311, 2.395, 18.347], ["Ti", 1.061, 8.332, 19.005], ["Ti", 7.454, 5.961, 19.031], ["Ti", 1.068, 3.576, 19.038], ["Ti", 7.454, 1.199, 19.038], ["Si", 5.331, 4.715, 19.684], ["Si", 3.193, 2.333, 19.684], ["Si", 5.324, 9.473, 19.676], ["Si", 3.189, 7.096, 19.675], ["Si", 7.457, 8.356, 20.42], ["Si", 7.456, 3.597, 20.431], ["Si", 1.067, 1.211, 20.426], ["Si", 1.065, 5.978, 20.428], ["Ti", 5.323, 7.123, 21.074], ["Ti", 5.324, 2.364, 21.079], ["Ti", 3.198, 4.745, 21.077], ["Ti", 3.199, -0.018, 21.075], ["Si", 1.066, 3.528, 21.762], ["Si", 7.457, 1.148, 21.761], ["Si", 1.064, 8.287, 21.759], ["Si", 7.455, 5.91, 21.763]], "upper_crystal": {"fills_the_heights_above_A": 22.116, "vectors_A": [[0.0, 4.7576, 0.0], [-8.5215, 0.0, 0.0], [4.2607, -1.2001, 2.0662]], "atoms_A": [["Ti", 5.326, 7.126, 21.083], ["Ti", 7.456, 5.947, 19.017], ["Si", 9.587, 3.612, 16.279], ["Si", 9.587, 5.924, 17.622], ["Si", 7.456, 3.546, 17.622], ["Si", 7.456, 8.348, 20.411]]}}, "notes_on_the_results": {"doubts": ["Few or none of the search's random starts led straight to this form, so a lower one may well exist."]}, "run_times": ["r²SCAN relaxation between two leads, in our DFT code (188 atoms): 15 s on one H200.", "r²SCAN transmission in our DFT code (284 atoms): 401 s on one H200.", "PBEsol transmission in our DFT code (284 atoms): 363 s on one H200.", "LAK transmission in our DFT code (284 atoms): 607 s on one H200."]}